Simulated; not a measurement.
{"formula": "MnVF6", "space_group": "P-1", "property": "effective masses", "method": {"name": "r²SCAN+U without spin–orbit coupling or phonons, as the bare bands' conductivity masses, averaged over each edge's carriers at 300 K", "program": "The DFT code and BoltzTraP2 26.3.1"}, "notes": ["A carrier's mass is the harmonic mean over directions.", "The distance to the next band is the least at one k-point, among the states within 0.1 eV of the edge.", "A density-of-states mass is that of one band with both spins which would hold as many carriers.", "The moments are held in their order, which a real crystal may have lost at 300 K. Another order, even of nearly the same energy, can halve or double a heavy mass.", "These masses can depend strongly on the U, and with the same U two codes differed by a quarter in one of our tests. Real carriers in such a crystal may hop as small polarons, which are left out.", "Coordinates of k are in the reciprocal axes of the conventional cell.", "The remaining notes are on the crystal's structure and ground state.", "In our tests on five chlorides and bromides, the gap in r²SCAN with a U was up to 1.5 eV too narrow. We have tested no fluoride, whose gap may be several eV too narrow.", "r²SCAN+U can choose the wrong magnetic order, or give one to a crystal that really has none.", "With a U, an order of the d orbitals can distort a crystal far more than it really does."], "caution": "Some of these results are doubtful; see the notes after them.", "values": {"electron_mass_mₑ": 6.7, "electron_masses_by_direction_mₑ": {"at 19° from a": 3.8, "at 11° from [10−1]": 7.5, "at 4° from the normal to the ac plane": 20}, "electron_density_of_states_mass_mₑ": 4.5, "effective_density_of_conduction_states_at_300_K_per_cm3": 2.4e+20, "conduction_bottom_at": "zone-boundary point k = (0.5, 0, 0)", "distance_to_the_next_conduction_band_of_its_spin_eV": 0.06, "distance_to_the_conduction_bottom_of_the_other_spin_eV": 0.95, "hole_mass_mₑ": 7.9, "hole_masses_by_direction_mₑ": {"at 16° from b": 5.9, "at 15° from [10−1]": 6.2, "at 3° from [1−11]": 19}, "hole_density_of_states_mass_mₑ": 6.2, "effective_density_of_valence_states_at_300_K_per_cm3": 3.9e+20, "valence_top_at": "zone-boundary point k = (0.5, 0.5, 0)", "distance_to_the_next_valence_band_of_its_spin_eV": 0.08, "distance_to_the_valence_top_of_the_other_spin_eV": 2.98}, "structure": {"cell": {"a": 5.159, "b": 5.161, "c": 5.42, "alpha": 62.12, "beta": 62.42, "gamma": 60.79}, "sites": [["Mn", "1a", 0, 0, 0], ["V", "1h", 0.5, 0.5, 0.5], ["F", "2i", 0.1514, 0.3765, 0.7371], ["F", "2i", 0.2667, 0.8487, 0.2686], ["F", "2i", 0.3812, 0.7331, 0.731]], "relaxed_in": "r²SCAN+U (U = 1.7 eV on Mn and 1 eV on V)", "starting_structure": "a calculated one from the Open Quantum Materials Database"}, "ground_state": {"method": "r²SCAN+U", "program": "dft", "energy_above_hull_meV_per_atom": 0, "magnetic_order": "ferromagnetic"}, "notes_on_the_results": {"notes": ["HSE06 puts the valence top at zone-boundary point k = (0.5, 0.5, 0.5), so the holes' masses may differ from these.", "The gap of these bands, 1.04 eV, is well under HSE06's, 2.24, but HSE06 can overstate the gaps of such compounds, so either may be the nearer.", "The remaining notes are on the crystal's structure and ground state.", "The crystal's relaxation began in space group R-3 with 8 atoms in the primitive cell, and didn't keep that symmetry."], "on_the_method": {"known_error": "We have no test on magnets or on bands as narrow as its electrons' and holes', whose masses depend strongly on the functional and the U, and whose real carriers often hop as small polarons."}}, "run_times": {"this_property": ["r²SCAN+U single point with band energies, 5 runs (8 atoms, 7×7×7 k-mesh, spin-polarised): from 15 s (bands at 166 k-points) to 22 s (bands at 320 k-points) on 16 vCPUs (AMD EPYC), summing to 91 s.", "BoltzTraP2, band interpolation and Boltzmann transport (8 atoms, 5 bands, 700 irreducible k-points): 24 s on 4 vCPUs (AMD EPYC).", "Together these used 26 vCPU-minutes."]}}